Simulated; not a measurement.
{"formula": "Cs2RbCaF5", "space_group": "Immm", "property": "relaxed structure and formation energy", "method": {"name": "r²SCAN", "program": "dft", "known_error": "On oxides and halides in our tests, it missed measured formation enthalpies by 0.07 eV per atom and volumes by 1% on average. Its competing phases and elements may have used any of our builds. Put on one zero, their energies agreed within 0.13 meV per atom in nine of ten, but about one magnetic run in fifty ended in another state."}, "notes": ["A learned potential took the relaxation's first steps, and DFT finished it. No distortion of lower symmetry was looked for, except any that an order of spins or orbitals brings, so the crystal may be unstable against one.", "The hull is built from a list of measured and predicted phases of these elements, in the same method. Most of those were relaxed by a learned potential and then loosely by DFT, which in a few left the potential's cell as it was.", "A label such as F1 counts that element's sites, in the structure's order.", "The formation energy is relative to bcc Cs, bcc Rb, fcc Ca and F₂ molecules.", "Our list of phases has no other structure of this formula, so none was compared.", "The gap of a halide in r²SCAN is typically 25 to 35% too narrow, by our tests."], "values": {"formation_energy_eV_per_atom": -3.305, "energy_above_hull_meV_per_atom": 49, "cohesive_energy_eV_per_atom": 4.26, "band_gap_eV": 6.27, "gap_is_direct": true, "least_direct_gap_eV": 6.27, "density_g_per_cm3": 4.01, "volume_Å3_per_atom": 22.35, "magnetic_order": "none", "dimensions_of_bonding": 3, "is_polar": false, "nearest_neighbours_Å": {"Ca–F": 2.2, "Cs–F": 2.91, "Rb–F": 3.21}, "neighbours": {"Cs": "7 F (2 at 2.91, 1 at 3.02 and 4 at 3.05 Å)", "Rb": "10 F (8 at 3.21 and 2 at 3.27 Å)", "Ca": "6 F (2 at 2.20 and 4 at 2.26 Å) [CaF₆ octahedron]", "F1": "2 Ca at 2.20 Å (180° apart), 2 Cs at 3.02 Å and 2 Rb at 3.27 Å", "F2": "1 Ca at 2.26 Å, 3 Cs (1 at 2.91 and 2 at 3.05 Å) and 2 Rb at 3.21 Å"}, "shortest_distances_of_other_pairs_Å": {"Cs–Ca": 3.73, "Rb–Ca": 3.94}, "lowest_mixture_of_other_formulas": [{"formula": "Cs2CaF4", "space_group": "I4/mmm", "share_of_atoms": 0.778, "formation_energy_eV_per_atom": -3.493, "structure_is_from": "the Materials Project"}, {"formula": "RbF", "space_group": "Fm-3m", "share_of_atoms": 0.222, "formation_energy_eV_per_atom": -2.87, "structure_is_from": "the Materials Project"}], "energy_above_that_mixture_meV_per_atom": 49}, "structure": {"cell": {"a": 4.399, "b": 6.54, "c": 13.988}, "sites": [["Cs", "4i", 0, 0, 0.2844], ["Rb", "2b", 0, 0.5, 0.5], ["Ca", "2d", 0.5, 0, 0.5], ["F", "2c", 0.5, 0.5, 0], ["F", "8l", 0, 0.2588, 0.1153]], "relaxed_in": "r²SCAN", "before_relaxation": {"source": "a calculated one from the Alexandria database", "space_group": "Immm", "cell": {"a": 4.472, "b": 6.687, "c": 14.1}, "sites": [["Cs", "4i", 0, 0, 0.2841], ["Rb", "2b", 0, 0.5, 0.5], ["Ca", "2d", 0.5, 0, 0.5], ["F", "2c", 0.5, 0.5, 0], ["F", "8l", 0, 0.261, 0.1162]]}}, "notes_on_the_results": {"notes": ["Through its 6 F, Ca shares corners with 2 Ca (Ca–F–Ca 180°). That count leaves out Cs and Rb.", "No moments survive from a start with parallel spins.", "The band gap is direct, at Γ."]}, "run_times": {"relaxation_and_ground_state": ["The learned potential PET-MAD, first guess at the structure, which DFT may not use (9 atoms): 11 s on 4 vCPUs (Intel Xeon).", "r²SCAN single point, 2 runs (9 atoms): 13 s (48 k-points, spin-polarised) and 15 s (192 k-points) on 4 vCPUs (Intel Xeon).", "r²SCAN relaxation (9 atoms, 48 k-points, 5 steps): 15 s on 4 vCPUs (Intel Xeon).", "r²SCAN single point with band energies, 2 runs (9 atoms, 48 k-points): 6 s (bands at 4 k-points) and 24 s (bands at 78 k-points) on 4 vCPUs (Intel Xeon).", "Together these used 5.6 vCPU-minutes."]}}